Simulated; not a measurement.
{"formula": "BaPuAu2Sn2", "space_group": "P-3m1", "property": "relaxed structure and formation energy", "method": {"name": "r²SCAN", "program": "dft", "known_error": "On compounds of Pa to Cm in our tests, with or without rVV10, it missed over 50 measured formation enthalpies by 0.07 to 0.08 eV per atom and 147 volumes by 2.2% on average."}, "notes": ["A learned potential took the relaxation's first steps, and DFT finished it. No distortion of lower symmetry was looked for, except any that an order of spins or orbitals brings, so the crystal may be unstable against one.", "The values with spin–orbit coupling rest on a further run, with no atom moved and the spins started along c. All the others leave it out. With Pa to Cm we haven't tested the coupling's effect on the formation energy against measurement, and it can differ much between functionals and between programs.", "The hull is built from a list of measured and predicted phases of these elements, in the same method. Most of those were relaxed by a learned potential and then loosely by DFT, which in a few left the potential's cell as it was.", "In our tests the cohesive energies of 22 transition metals missed by 0.4 eV per atom on average, and a compound carries its elements' errors in proportion.", "In our tests the cohesive energies of Th to Cm missed by up to 1 eV per atom.", "The density takes Pu's mass number as 244.", "The states at the Fermi level are averaged over about 0.1 eV.", "Our list of phases has no other structure of this formula, so none was compared.", "r²SCAN puts grey tin, the reference for Sn, about 0.1 eV per atom too far below white tin, the metal (against the real difference in Mehl et al., arXiv:2010.07168). So a metal's formation energy can be about 0.1 eV too high for each Sn atom, as our fit to measured intermetallics also finds, with a wide scatter. That changes its energy above the hull only where elemental Sn is a competing phase.", "A partly filled 5f shell has several states in r²SCAN, and a calculation can end in one that is up to 0.1 eV per atom above the lowest, with another gap and another ranking of the magnetic orders. In our tests, r²SCAN's volumes for metals with moments on plutonium ran from 6% too small to 10% too large.", "The moments on plutonium are the spins alone, without the orbital moment, which opposes the spin and is usually as large or larger. The real moments on plutonium, and their order, may be quite different, and in many such metals they vanish. With five 5f electrons plutonium's real moment is about 1 μB at most, and with six it is zero, so a larger spin here doesn't mean a larger real moment.", "Plutonium has no stable isotope, so this crystal is radioactive.", "DFT can miss strong correlation in the 5f bands of plutonium, so the real states at the Fermi level may be quite different.", "r²SCAN can give a metal moments that are too large, or that the real one lacks, and can choose the wrong order."], "values": {"formation_energy_eV_per_atom": -0.746, "energy_above_hull_meV_per_atom": 0, "cohesive_energy_eV_per_atom": 3.85, "band_gap_eV": 0.0, "states_at_fermi_level_per_eV_per_atom": 0.57, "unenhanced_sommerfeld_coefficient_mJ_per_K2_per_mol_of_atoms": 1.34, "density_g_per_cm3": 10.1, "volume_Å3_per_atom": 27.74, "magnetic_order": "antiferromagnetic", "kind_of_order_is_decided_in_this_method": true, "net_moment_μB_per_formula_unit": 0.0, "formation_energy_with_spin_orbit_eV_per_atom": -0.744, "band_gap_with_spin_orbit_eV": 0.0, "states_at_fermi_level_with_spin_orbit_per_eV_per_atom": 0.49, "dimensions_of_bonding": 3, "is_polar": false, "nearest_neighbours_Å": {"Au–Sn": 2.79, "Pu–Au": 3.22, "Ba–Sn": 3.69}, "neighbours": {"Ba": "6 Sn at 3.69 Å, 6 Au at 3.75 Å and 2 Pu at 4.13 Å", "Pu": "6 Au at 3.22 Å, 6 Sn at 3.27 Å and 2 Ba at 4.13 Å", "Au": "4 Sn (3 at 2.79 and 1 at 3.32 Å), 3 Pu at 3.22 Å and 3 Ba at 3.75 Å", "Sn": "4 Au (3 at 2.79 and 1 at 3.32 Å), 3 Pu at 3.27 Å and 3 Ba at 3.69 Å"}, "lowest_mixture_of_other_formulas": [{"formula": "BaAuSn", "space_group": "Imm2", "share_of_atoms": 0.5, "formation_energy_eV_per_atom": -0.807, "structure_is_from": "OQMD"}, {"formula": "PuAu2", "space_group": "P6/mmm", "share_of_atoms": 0.25, "formation_energy_eV_per_atom": -0.664, "structure_is_by_analogy": true}, {"formula": "Pu2Sn5", "space_group": "Cmmm", "share_of_atoms": 0.194, "formation_energy_eV_per_atom": -0.463, "structure_is_by_analogy": true}, {"formula": "PuSn", "space_group": "P4/mmm", "share_of_atoms": 0.056, "formation_energy_eV_per_atom": -0.598, "structure_is_from": "Alexandria"}], "energy_above_that_mixture_meV_per_atom": -53}, "structure": {"cell": {"a": 4.824, "c": 8.261}, "sites": [["Ba", "1a", 0, 0, 0], ["Pu", "1b", 0, 0, 0.5], ["Au", "2d", "1/3", "2/3", 0.3047], ["Sn", "2d", "1/3", "2/3", 0.7065]], "relaxed_in": "r²SCAN", "before_relaxation": {"source": "a calculated one from the Alexandria database", "space_group": "P-3m1", "cell": {"a": 4.876, "c": 8.168}, "sites": [["Ba", "1a", 0, 0, 0], ["Pu", "1b", 0, 0, 0.5], ["Au", "2d", "1/3", "2/3", 0.3054], ["Sn", "2d", "1/3", "2/3", 0.7027]]}}, "notes_on_the_results": {"notes": ["The formation energy is relative to bcc Ba, distorted δ-Pu (not its usual form, antiferromagnetic in r²SCAN, unlike the real metal), fcc Au and grey Sn."]}, "run_times": {"relaxation_and_ground_state": ["The learned potential PET-OMat, first guess at the structure, which DFT may not use (6 atoms): 9 s on 4 vCPUs (AMD EPYC).", "r²SCAN single point, 5 runs (6 atoms, spin-polarised): from 30 s (75 k-points) to 3.2 min (600 k-points) on 4 vCPUs (Intel Xeon), summing to 9.4 min.", "r²SCAN single point, 5 runs (12 atoms, spin-polarised): from 23 s (192 k-points, light settings) to 2.7 min (160 k-points, light settings) on 16 vCPUs (Intel Xeon), summing to 8.7 min.", "r²SCAN relaxation, 2 runs (spin-polarised): 34 s (6 atoms, 288 k-points, 5 steps) and 3.8 min (12 atoms, 240 k-points, 4 steps) on 16 vCPUs.", "r²SCAN single point with band energies (12 atoms, 240 k-points, bands at 222 k-points, spin-polarised): 90 s on 16 vCPUs (AMD EPYC).", "r²SCAN single point with density of states (12 atoms, 54 k-points, 432-point k-mesh for the density of states, spin-polarised): 82 s on 16 vCPUs (Intel Xeon).", "r²SCAN+SOC single point with density of states (12 atoms, 54 k-points, 432-point k-mesh for the density of states): 20 min on 16 vCPUs (Intel Xeon).", "Together these used 10 vCPU-hours."]}}